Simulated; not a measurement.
{"formula": "Ni2InSi", "space_group": "P6_3/mmc", "property": "optical response and colour of a metal", "method": {"name": "r²SCAN", "program": "dft", "known_error": "In our tests on 21 metals, its reflectance near 633 nm missed the measured one by 4 percentage points in the median, but by 19 to 28 in copper, TiN and AuAl₂, and in an earlier test by 38 in VN."}, "notes": ["The spectrum is that of independent particles, without local fields or spin–orbit coupling. The free electrons' damping isn't calculated, but taken as 0.1 eV. The transitions between bands are smeared by 0.1 eV, and their lifetimes, which would smooth peaks and dips, are left out.", "A reflectance is a flat surface's at normal incidence, and the colour is that of its mirror reflection in daylight. They and ε are means over polarisations. The film is free-standing and has that mean ε, and the sunlight is AM1.5G. The sphere is far smaller than the wavelength, and a value for a range is a mean over photon energy. The dip is the lowest clear local minimum from 390 to 750 nm, and its place is only rough.", "The lowest plasmon is taken as the first energy at which ε₁ rises through zero with an ε₂ under 2, or under 5 if that zero is sharp. The strongest peak of energy loss can lie far higher. Over 8 eV ε₁ often grazes zero, so the plasmon can be many eV wide, and another zero could have counted. Its energy hasn't been tested against measurement."], "structure": {"cell": {"a": 3.891, "c": 8.375}, "sites": [["Ni", "4f", "1/3", "2/3", 0.5743], ["In", "2c", "1/3", "2/3", 0.25], ["Si", "2a", 0, 0, 0]], "relaxed_in": "r²SCAN", "starting_structure": "a calculated one from the Alexandria database"}, "values": {"unscreened_plasma_energy_of_free_electrons_eV": 5.53, "least_unscreened_plasma_energy_over_polarisations_eV": 4.07, "polarisation_of_plasmon_and_onset": "across c", "lowest_plasmon_eV": 15.82, "interband_onset_eV": null, "reflectance_percent": {"450 nm": 38, "550 nm": 53, "633 nm": 58, "650 nm": 56}, "permittivity_at_633_nm": {"ε1": -3.2, "ε2": 21}, "dip_in_reflectance": {"wavelength_nm": 460, "reflectance_percent": 36}, "interband_ε2": {"0.5 eV": 20, "0.75 eV": 16, "1 eV": 17, "1.25 eV": 22, "1.5 eV": 21, "2 eV": 20, "3 eV": 10, "5 eV": 11}, "plasmonic_quality_−ε1/ε2_at_633_nm": 0.16, "colour_CIELAB": {"L*": 78, "a*": 2, "b*": 16, "C*": 16}, "sunlight_absorbed_by_an_opaque_piece_percent": 43, "daylight_through_a_10_nm_film_percent": 32, "width_of_hyperbolic_range_eV": 0.0, "absorption_of_a_small_sphere_in_water_um2_per_um3": {"400 to 700 nm": 19, "700 to 1350 nm": 6.1}, "mean_interband_ε2_from_800_to_2500_nm": 19}, "ground_state": {"method": "r²SCAN", "program": "dft", "energy_above_hull_meV_per_atom": 53, "magnetic_order": "none"}, "notes_on_the_results": {"notes": ["The free electrons' plasma energy is 5.53 eV (6.1 across c and 4.1 along c). The plasmon is given for light polarised across c, where the crystal conducts best. That polarisation's ε₁ first rises through zero at 2.44 eV, but with an ε₂ of 10 that is too damped to count as a plasmon. The lowest zero that is sharp, or has little loss, is the plasmon at 15.82 eV.", "Up to 8 eV, the mean ε₂ of the transitions between bands has local peaks of 23 at 1.3 eV, 13 at 3.5 eV and 15 at 4.7 eV. For light polarised across c, the ε₂ of the transitions between bands is already over 1 at 0.3 eV, the lowest energy that is looked at, so no onset is given. A clear window, in which it stays under 1 just above the plasmon, is looked for only where the plasmon lies under 5 eV.", "Between 0.5 and 5 eV, a small sphere of it in water absorbs with its most prominent peak at 2.51 eV, where its cross-section for each volume is 26 μm² per μm³ and ε is −1.5 + 8.0i for the polarisation that absorbs most. By 5 eV that cross-section has risen further, to 48. The sphere's plasmon needs ε₁ near −3.5 and a small ε₂.", "From 0.93 eV to 1.91 eV, ε₁ is negative for one polarisation and positive for another, and that is the widest of several such stretches. But to count as hyperbolic it has to be larger in size than ε₂ in both, and no such range is 0.05 eV wide. Within that stretch it comes nearest at 1.10 eV, where ε is −11 + 23i across c and 8.3 + 18i along c."]}, "run_times": {"this_property": ["r²SCAN single point with independent-particle optics (8 atoms, 726 k-points, 109 bands, k·p interpolation between the k-points): 1.8 min on 4 vCPUs (Intel Xeon)."]}}